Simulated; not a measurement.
{"formula": "BaCu2F6", "space_group": "P2_1/m", "property": "band gap and magnetic moments under pressure", "method": {"name": "r²SCAN, from cells of slightly less and more volume with the shape and atoms relaxed, at 0 K", "program": "dft", "known_error": "In our tests of r²SCAN on nine mostly stiff crystals without moments, the gap's dE/d ln V was on average 1.0 eV from the measured one and its dE/dP 7 meV per GPa, though a soft crystal's error per GPa can be many times that, and those tests say nothing of a magnet's slopes."}, "notes": ["The remaining notes are on the crystal's structure and ground state.", "r²SCAN can choose the wrong magnetic order, or give one to a crystal that really has none."], "caution": "Some of these results are doubtful; see the notes after them.", "values": {"gap_slope_with_pressure_meV_per_GPa": -4.2, "gap_slope_with_log_volume_eV": 0.21, "least_direct_gap_slope_with_log_volume_eV": 0.21, "log_moment_slope_with_log_volume": -0.01, "hydrostatic_bulk_modulus_GPa": 49.5}, "structure": {"cell": {"a": 5.039, "b": 9.261, "c": 5.668, "beta": 90.7}, "sites": [["Ba", "2e", 0.1422, 0.25, 0.0284], ["Cu", "4f", 0.2625, 0.5796, 0.4347], ["F", "2e", 0.6191, 0.25, 0.8364], ["F", "2e", 0.9154, 0.25, 0.4533], ["F", "4f", 0.0286, 0.0239, 0.7554], ["F", "4f", 0.4443, 0.0955, 0.3481]], "relaxed_in": "r²SCAN", "starting_structure": "a calculated one from the Alexandria database"}, "ground_state": {"method": "r²SCAN", "program": "dft", "energy_above_hull_meV_per_atom": 30, "band_gap_eV": 1.46, "magnetic_order": "antiferromagnetic"}, "notes_on_the_results": {"notes": ["With 2% less and more volume (steps of 0.02 in ln V), and the shape and atoms relaxed, in the same magnetic order, the pressure changes by +1.03 and −0.94 GPa, which is a bulk modulus of 49.5 GPa. Each 1% of volume changes a by 0.34%, b by 0.33% and c by 0.33%, and the angles too.", "The r²SCAN gap changes by −5 meV when squeezed and by +4 meV when stretched, so dE/d ln V is 0.21 eV and dE/dP is −4.2 meV per GPa.", "The gap stays direct, so the least direct gap has nearly the same slope.", "The integral of the spin density's size, which is 0.23 μB per atom, changes by +0.02% when squeezed and by −0.02% when stretched, so d ln m/d ln V is −0.01.", "A slope of under 1 eV in the volume is within the method's error, so even its sign is unsure.", "The remaining notes are on the crystal's structure and ground state.", "The crystal's relaxation began in space group P-31m with 9 atoms in the primitive cell, and didn't keep that symmetry.", "Without a U, the gap in r²SCAN of a compound with moments on an open d shell can be several times too narrow."]}, "run_times": {"this_property": ["r²SCAN relaxation in a fixed cell, 7 runs (36 atoms, 84 k-points, spin-polarised): from 46 s (1 step) to 99 s (5 steps) on 16 vCPUs (AMD EPYC), summing to 8.8 min.", "r²SCAN single point with band energies, 3 runs (36 atoms, 84 k-points, bands at 30 k-points, spin-polarised): 47 to 51 s each on 16 vCPUs (AMD EPYC), summing to 2.5 min.", "Together these used 3.0 vCPU-hours."]}}